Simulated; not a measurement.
{"formula": "Cu2MgSiTeSe3", "space_group": "Cm", "property": "point defect", "of": {"defect": "N on Se's site", "site": ["Se", "2a", 0.885, 0, 0.7397]}, "method": {"name": "r²SCAN supercell at one k-point, searched from several starting structures in PBEsol, corrected for its size, and set against HSE06's band edges", "program": "VASP 6.6.1, with our DFT code for the band edges and the permittivity, and pydefect 0.10.1 for the correction", "known_error": "Twenty-four acceptors' levels were 0.26 eV from measured ones on average, and mostly too deep, and localised holes were up to 0.8 eV too deep; formation energies were 0.5 eV off for Schottky and Frenkel pairs, nearly all in halides, and a like calculation of neutral oxygen vacancies was 0.8 eV off."}, "notes": ["Charges from +1 to −1 were calculated, in a supercell of 48 atoms whose images lie 10.7 Å apart. There, at one mean-value k-point, away from Γ, VASP relaxed eleven defect structures with PBEsol, and then, with r²SCAN, the best at each charge that the defect held. A relaxation stops, often at its first step in the second functional, once it is predicted to gain under 4 meV more in the first or 8 meV in the second, and that gain is counted. One that runs out of steps may have up to 50 meV left. The size correction (after Kumagai and Oba) uses a static permittivity of 9.5 to 10.0 by axis. Of two sites it is on the one that is lowest at a charge of −1, by 0.14 eV in PBEsol. Its other charges were started only there, and on another site its levels may differ.", "N₂ is taken as no richer than at 1000 K and 1 bar, and all else is at 0 K.", "Only the nearest neighbours are listed, so longer bonds may be left out.", "The remaining notes are on the crystal's structure and ground state.", "r²SCAN puts Cu's and Ag's filled d levels too high, so such a compound's gap is typically 0.6 to 1.1 eV too narrow, and can close."], "caution": "Some of these results are doubtful; see the notes after them.", "structure": {"cell": {"a": 8.221, "b": 8.182, "c": 6.846, "beta": 125.95}, "sites": [["Cu", "4b", 0, 0.2374, 0], ["Mg", "2a", 0.4959, 0, 0.4671], ["Si", "2a", 0.9797, 0, 0.4823], ["Te", "2a", 0.3571, 0, 0.7535], ["Se", "2a", 0.885, 0, 0.7397], ["Se", "4b", 0.3611, 0.2746, 0.2292]], "relaxed_in": "r²SCAN", "starting_structure": "a calculated one from the Open Quantum Materials Database"}, "values": {"host_band_gap_eV": 1.78, "stable_charges": [0, -1], "further_charges_may_be_stable": true, "transition_levels": [{"charges": "0/-1", "above_valence_band_eV": 0.51, "below_conduction_band_eV": 1.26, "kind": "hole localised at the defect"}], "formation_energy_with_fermi_level_at_valence_band_top_eV": {"0": 2.67, "-1": 3.19}, "formation_energy_with_fermi_level_in_mid_gap_eV": 2.3, "growth_for_these_energies": {"favours_the_defect": "most", "chemical_potentials_from_elements_at_0_K_eV": {"N": -2.0, "Se": -0.62}, "in_equilibrium_with": ["the phases into which the crystal would decompose, in its place", "solid Cu₄Si from our own calculations", "solid Cu₃SiSe₄ from OQMD", "solid SiSe₂ (structure by analogy)", "solid Si₃N₄ from the Materials Project"]}, "unpaired_electrons": {"0": 1, "-1": 0}, "capture_of_a_carrier": {"charge_before": 0, "captures": "electron", "zero_phonon_line_eV": 1.26, "relaxation_energy_eV": 0.09, "mean_phonon_energy_meV": null, "huang_rhys_factor": null, "classical_barrier_to_nonradiative_capture_eV": null, "emission_peak_if_radiative_eV": 1.18, "emission_width_at_300_K_eV": 0.16}}, "ground_state": {"method": "r²SCAN", "program": "our DFT code", "energy_above_hull_meV_per_atom": 49, "magnetic_order": "none"}, "notes_on_the_results": {"notes": ["Aligned by the mean electrostatic potential, HSE06's valence-band top lies 0.58 eV below r²SCAN's, and its conduction-band bottom 0.08 eV above r²SCAN's, whose gap is 1.12 eV with the supercell's settings. These values leave out spin–orbit coupling, which narrows the ground state's gap by 0.04 eV. Unless it is said below, a deep level stays put while those edges move, so its depth changes by that edge's shift.", "At the level (0/−1) the hole is localised on a pair of Cu that were 2.95 Å apart. Its energy is taken from the orbital that it empties, in the distorted cell with that orbital filled, since r²SCAN would spread it out, and moves with the valence-band top from r²SCAN to HSE06. It isn't known whether the defect can turn positive, since no starting structure put a second hole into the first one's distortion.", "At a charge of −1, it has 1 Si at 1.69 Å, 2 Cu at 1.99 Å and 1 Mg at 2.04 Å, where Se had 1 Si at 2.31 Å, 2 Cu at 2.42 Å and 1 Mg at 2.59 Å, and lies 0.3 Å off the site. At a charge of 0 the defect has the localised hole. It is shared by two Cu, which close from 2.95 to 2.61 Å and hold 32% and 30% of its orbital.", "These energies put the crystal 49 meV per atom above its competing phases of other formulas, so it is taken as level with them, which narrows the chemical potentials' range or fixes them.", "At a charge of 0 the defect can capture an electron from the conduction-band bottom, which frees 1.26 eV. The atoms then move, by 6.0 amu^½ Å in mass-weighted distance, and give 0.09 eV to phonons, so the emission peaks at 1.18 eV. Of that relaxation, 0.04 eV is the correction for the cell's size, mostly for the ions' polarisation beyond it. The motion and its forces are only those within the cell. They relax too little within the cell for the phonons' energy to be told from noise, but by a classical estimate the band is 0.16 eV wide at half its height at 300 K. As it came, that energy is 73 meV, for a Huang–Rhys factor of 1.2, which is only for information. The two states' parabolas cross 4.0 eV up, which is the classical barrier to capture without light. Any error in HSE06's gap passes into these energies. With so little relaxation the barrier can't be told from noise either. In our tests in GaN, this method's emission peaks were 0.15 to 0.9 eV too low."]}, "run_times": {"this_property": ["Our DFT code, r²SCAN single point (8 atoms, 60 k-points): 10 s on 4 vCPUs (AMD EPYC).", "Our DFT code, HSE06 single point with band energies (8 atoms, 75 k-points, bands at 4 k-points): 1.7 min on 16 vCPUs (AMD EPYC).", "Our DFT code, r²SCAN single point with band energies (8 atoms, 5×5×5 k-mesh, bands at 4 k-points): 16 s on 4 vCPUs (AMD EPYC).", "Our DFT code, r²SCAN DFPT Γ-point phonons, permittivity and Born charges with their ground state (8 atoms, 128 k-points, 432-point k-mesh for the density and further k-points of its own for the field's response): 2.3 min on 16 vCPUs (AMD EPYC).", "pydefect, finite-size charge corrections, 16 runs: 2 to 4 s each on 4 vCPUs, summing to 48 s.", "Its runs, timed or not, include those on the perfect crystal, and any on an element, but not those behind its hull of competing phases."]}}